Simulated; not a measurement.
{"formula": "Fr2LiMoF6", "space_group": "Fm-3m", "property": "magnetic ground state among collinear orders", "method": {"name": "r²SCAN+U (U = 2.7 eV on Mo)", "program": "dft", "known_error": "On oxides and halides with a U in our tests, it told rightly whether a magnet has a net moment or is an antiferromagnet in 158 of 184, missed measured ordered moments by 0.3 μB on average, and gave an order to 10 of 11 that really have none."}, "notes": ["The moments are spins alone, and a site's is that within a sphere whose radius is about 0.4 of its atom's shortest bond. That holds only a third to three quarters of a 4d or 5d ion's spin.", "The values with spin–orbit coupling rest on a further run, with no atom moved and the spins started along c. All the others leave it out.", "Nearly all the compounds of Fr from which the hull is built are copies of like elements' compounds, so a missing competing phase is likelier than usual.", "The gap in r²SCAN+U may be too narrow, but a U on Mo or W can also open a gap in a crystal that is really a metal."], "caution": "Some of these results are doubtful; see the notes after them.", "values": {"magnetic_order": "ferromagnetic", "kind_of_order_is_decided_in_this_method": false, "net_moment_μB_per_formula_unit": 3.0, "magnetisation_T": 0.2, "site_moments_μB": {"Mo": 1.78, "F": 0.03}, "with_spin_orbit": {"sizes_of_spin_moments_μB": {"Mo": 1.78}, "net_spin_moment_μB_per_formula_unit": 3.0}, "without_it_on_the_same_k_points": {"sizes_of_spin_moments_μB": {"Mo": 1.78}, "net_spin_moment_μB_per_formula_unit": 3.0}, "list_of_orders": [{"order": "spins opposed in 2/3 of the Mo–Mo pairs at 6.24 Å", "energy_meV_per_magnetic_atom": -0.4}, {"order": "spins opposed in half of the Mo–Mo pairs at 6.24 Å", "energy_meV_per_magnetic_atom": -0.1}, {"order": "parallel spins", "energy_meV_per_magnetic_atom": 0}, {"order": "no moments", "energy_meV_per_magnetic_atom": 3874}]}, "structure": {"cell": {"a": 8.822}, "sites": [["Fr", "8c", 0.25, 0.25, 0.25], ["Li", "4a", 0, 0, 0], ["Mo", "4b", 0.5, 0.5, 0.5], ["F", "24e", 0.2628, 0, 0]], "relaxed_in": "r²SCAN+U (U = 2.7 eV on Mo)", "starting_structure": "a guess, made by putting other elements into another crystal's structure, with its cell estimated from like compounds, by learned potentials and a fit to DFT's volumes"}, "ground_state": {"method": "r²SCAN+U", "program": "dft", "energy_above_hull_meV_per_atom": 32}, "notes_on_the_results": {"notes": ["By their coarse meshes of k-points, the list's energies can be several meV off.", "The lowest orders that were compared lie within 1 meV per magnetic atom of each other, so in this method the crystal would order only below about 10 K, if at all, unless other pairs of spins couple more strongly.", "The magnetic order is undecided, since the lowest states are too close to rank with confidence. One of them has opposed spins and no net moment, and the values are for another.", "No state is clearly lower than this one, of those found from four collinear starts. The list's distances and energies, per Mo, are from rougher runs with fewer k-points, on the structure relaxed from parallel spins. With the full k-points, and relaxed only where that promised a gain, the best other state lies 0.2 meV per Mo lower. That is so slight that parallel spins are shown by convention. The gap depends on the order: in r²SCAN+U and on the same k-points, another state, with opposed spins and no net moment, has a gap that is 0.09 eV wider. In the list, the state at +3874 is a metal."]}}